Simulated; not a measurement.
{"material": "amorphous SiO₂/largely crystalline HfO₂ with an oxide layer of 50% Dy and 50% P", "family": "dipole layers between amorphous silica and largely crystalline hafnia", "design": {"dopant": "Dy", "codopant": "P", "share": 50}, "added_cations_1e14_per_cm2": {"Dy": 3.63, "P": 3.63}, "method": "Learned potentials made this structure. NEP89 quenched the two films, and PET-MAD relaxed them, and then, with every mass set to 25 u, melted the middle of the stack at 5000 K, held it at 3200 K for 4.5 ps, cooled it to 1400 K in 9 ps and then to 100 K, and relaxed it. r²SCAN in our DFT code at 500 eV (PAW, Γ point, dipole correction) then relaxed it for up to 12 steps, towards 0.12 eV/Å. Atoms tagged 0 stayed where the potentials put them, and those tagged 2 moved as one body. The undoped stacks' and crystalline oxides' values were calculated beforehand in our DFT code, with the same PAW files. A threshold shift is the vacuum step of a blank, which is the same stack with a layer of HfO₂, less this stack's. The learned potential is poor for open 4f shells, so it melted Y in place of Dy, and only the DFT relaxation tells the two apart. There Dy is trivalent, with its 4f electrons held in the core, so their levels are left out of the gap. In trials with P alone, no chain of bonds joined the silica to the hafnia in 3 of 16 cells. The shift of such a cell is that of two separate faces with the oxide between them, and not of a bonded gate stack.", "check_against_measurements": "This method missed its check: for six elements, differences between mean shifts were 0.32 V off, where 0.25 was allowed and predicting no change gives 0.44. That supports a large change's direction, and not its size. The other quantities are unchecked. Measured with Dy alone, in other stacks: about −0.25 V from a 1 nm cap, of which an unknown share reached the interface (Van Elshocht et al., Journal of Vacuum Science and Technology B 27, 209, 2009). No measured shift was compared for P.", "limits": "There is no silicon channel, gate metal or fixed charge, and the layer was put at the interface by hand. The potentials have no explicit long-range electrostatics. PET-MAD's energies favour large dipoles more than r²SCAN's do, so it probably exaggerates differences between layers. The slab's free faces can set its gap. The melt's height is fixed by an assumed volume for each oxide, which the added thickness mostly repeats.", "note": "This is one small glass. Its step scatters from glass to glass by 0.6 to 1.2 V, depending on the layer, so only the mean of many is a prediction. A state's shares are as our DFT code divides it among the atoms, and another division would give other shares.", "caution": "Some of these results are doubtful; see the notes after them.", "zero_of_the_shifts": "The blank only adds HfO₂ to HfO₂, which should shift nothing, yet its vacuum step lies 0.26 ± 0.05 V from that of the stack with no layer, for an unknown cause. So the zero of these shifts is unsure by about that much, and those from the blank were mostly more negative than the measured ones. This layer's mean shift is negative from the blank and positive from the stack with no layer, so the calculation doesn't show which way it moves a threshold.", "threshold_shift_of_all_cells_V": {"mean": -0.204, "standard_error": 0.08, "cells": 128, "mean_from_the_stack_with_no_layer": 0.061}, "r2SCAN": {"vacuum_step_hafnia_less_silica_eV": -0.69, "slab_gap_eV": 4.108, "highest_filled_state_shares": {"O": 0.96, "Si": 0.0, "Hf": 0.04, "Dy": 0.0, "P": 0.0}, "lowest_empty_state_shares": {"O": 0.44, "Si": 0.0, "Hf": 0.55, "Dy": 0.0, "P": 0.0}, "threshold_shift_V": -0.539, "largest_force_left_eV_per_angstrom": 0.743, "dopants": {"Dy": {"effective_coordination_number": 5.44, "oxygen_bond_angstrom": 2.309, "share_of_its_oxygens_on_Si": 0.17, "share_of_its_oxygens_on_Hf": 0.61}, "P": {"effective_coordination_number": 3.91, "oxygen_bond_angstrom": 1.546, "share_of_its_oxygens_on_Si": 0.07, "share_of_its_oxygens_on_Hf": 0.47}}, "Si_O_Si_bridges": 47, "oxygens_on_one_Si": 3, "O_O_bonds": 0}, "structure_from_the_learned_potentials": {"cell_angstrom": [10.5, 10.5, 30.0], "elements": "O Si O O Si Si O O O O O Si O Si O Si O O Si O O O O Si Si O Si O Si O Si O O O Si Si O O Si O O O Si O Si O Si Si Si O O O Si Si O O O Si O O O O O O O Si O O O O O O O O O Hf Hf O O O O O O O O Hf O O O O O O O Hf O O O O O O Hf Hf O O O O Hf O Hf Hf O O O Hf Hf O O O O Hf O O O Hf O Hf O O O Hf Hf Hf O Hf O Hf O Hf Hf Hf Hf O O Hf O Dy O O O O P P O O O O O O P Dy Dy O O P O Dy O O", "tags": "100000110010011000101101101111001010101110010001001100001110001000001010212211122222122112221212211112211111122111121221112122222222221111221111111111111111111111111111", "positions_angstrom": [[8.398, 9.466, 9.719], [5.124, 1.172, 6.32], [5.323, 3.706, 8.658], [8.865, 1.651, 6.023], [7.66, 2.62, 6.542], [10.136, 1.412, 6.993], [7.722, 1.503, 12.539], [3.676, 0.552, 10.471], [8.237, 4.099, 6.29], [4.528, 6.225, 8.664], [2.082, 8.052, 13.151], [8.641, 9.618, 8.15], [7.549, 8.554, 5.298], [3.532, 1.026, 12.033], [3.01, 2.574, 12.035], [0.167, 6.698, 8.684], [8.772, 8.165, 7.448], [3.753, 8.69, 9.125], [2.891, 9.988, 9.524], [9.89, 0.076, 7.872], [9.992, 4.421, 10.176], [2.375, 0.068, 12.687], [0.75, 8.021, 7.888], [9.718, 7.623, 11.586], [1.579, 9.232, 12.145], [2.434, 0.303, 8.184], [7.269, 8.753, 10.643], [8.117, 7.793, 11.628], [2.29, 3.542, 10.972], [3.295, 4.428, 10.096], [5.025, 7.752, 8.709], [9.002, 6.321, 5.48], [6.234, 1.829, 10.38], [10.246, 2.674, 8.022], [9.204, 2.123, 12.286], [6.013, 2.256, 8.855], [10.445, 8.932, 12.213], [3.163, 4.462, 7.261], [10.326, 2.884, 9.636], [1.268, 4.32, 12.057], [6.523, 9.891, 11.466], [3.552, 1.296, 5.94], [1.809, 5.321, 6.958], [10.402, 1.665, 13.237], [9.44, 5.14, 6.508], [1.423, 5.681, 8.512], [2.34, 0.419, 6.574], [10.179, 4.751, 11.769], [8.935, 7.883, 5.84], [7.305, 10.165, 7.426], [1.789, 9.31, 10.525], [9.169, 3.773, 12.549], [4.047, 4.688, 8.653], [1.264, 8.144, 6.339], [5.156, 1.198, 7.958], [0.493, 4.634, 6.238], [6.214, 7.891, 9.794], [6.409, 0.973, 11.751], [9.487, 1.929, 10.652], [9.471, 5.82, 7.986], [0.996, 1.225, 6.168], [10.416, 8.448, 5.435], [10.04, 6.236, 12.397], [2.024, 6.709, 6.092], [6.22, 2.295, 5.83], [6.49, 9.203, 6.377], [7.465, 2.416, 8.146], [5.609, 8.139, 7.233], [10.259, 7.246, 10.116], [2.268, 9.375, 6.052], [1.402, 2.662, 9.961], [5.518, 10.246, 5.643], [4.391, 5.035, 24.652], [8.42, 2.195, 19.425], [6.875, 10.284, 22.884], [8.35, 3.284, 24.271], [1.571, 7.136, 19.906], [3.05, 5.814, 20.432], [10.178, 6.645, 18.791], [1.625, 3.281, 22.885], [4.393, 8.533, 24.648], [6.872, 3.285, 22.888], [9.598, 3.292, 22.684], [4.393, 1.534, 24.649], [1.307, 8.578, 18.417], [5.76, 5.035, 23.178], [4.35, 10.286, 22.691], [10.281, 3.488, 15.733], [0.185, 5.332, 20.964], [1.625, 6.781, 22.887], [1.951, 1.529, 24.699], [9.645, 1.536, 24.637], [9.94, 10.371, 18.437], [0.512, 5.031, 23.17], [8.646, 8.439, 20.425], [7.205, 8.535, 24.7], [1.95, 5.028, 24.7], [4.025, 3.088, 19.414], [0.086, 3.272, 18.36], [0.177, 1.407, 20.979], [2.271, 2.742, 18.49], [0.515, 8.53, 23.168], [4.347, 6.786, 22.693], [7.865, 7.736, 17.227], [5.437, 4.834, 21.006], [7.065, 2.364, 16.321], [1.484, 7.514, 14.987], [1.652, 3.38, 20.265], [8.876, 6.512, 20.498], [0.515, 1.53, 23.167], [7.206, 1.533, 24.698], [3.349, 1.914, 14.463], [5.838, 8.514, 21.088], [0.798, 10.313, 19.879], [6.65, 3.171, 20.06], [1.951, 8.532, 24.699], [0.649, 9.073, 15.807], [6.874, 6.784, 22.889], [1.628, 10.281, 22.882], [10.185, 4.927, 17.059], [8.176, 10.036, 16.647], [2.408, 4.914, 17.468], [9.644, 5.036, 24.644], [9.99, 3.303, 20.422], [9.645, 8.532, 24.64], [8.351, 6.782, 24.272], [4.345, 3.289, 22.694], [9.598, 6.785, 22.683], [7.203, 5.034, 24.702], [3.096, 3.28, 24.278], [8.352, 10.282, 24.269], [5.762, 1.533, 23.177], [9.601, 10.284, 22.683], [3.098, 10.28, 24.275], [0.811, 8.555, 21.025], [6.568, 6.001, 17.602], [2.23, 0.824, 18.996], [3.414, 3.977, 20.991], [3.097, 6.78, 24.278], [5.763, 8.534, 23.177], [4.942, 6.909, 20.332], [6.175, 1.59, 21.107], [8.253, 4.41, 20.583], [10.056, 8.487, 17.366], [6.453, 9.494, 18.477], [3.948, 8.898, 17.8], [4.693, 5.393, 16.263], [6.08, 3.961, 18.05], [8.296, 5.022, 17.18], [5.822, 8.821, 16.233], [3.204, 5.624, 16.324], [3.432, 1.534, 15.91], [3.35, 8.201, 19.835], [4.505, 2.519, 16.659], [2.942, 7.228, 16.416], [5.042, 1.066, 12.614], [2.377, 5.356, 15.016], [10.498, 6.67, 16.062], [5.962, 2.564, 17.321], [8.999, 1.685, 17.352], [7.258, 10.063, 20.496], [3.693, 0.13, 16.335], [4.943, 7.004, 18.314], [7.03, 9.094, 17.097], [7.016, 6.339, 19.495], [1.277, 2.97, 14.28], [2.088, 2.117, 16.465], [6.049, 1.624, 18.495]]}, "structure_after_r2SCAN": {"cell_angstrom": [10.5, 10.5, 30.0], "elements": "O Si O O Si Si O O O O O Si O Si O Si O O Si O O O O Si Si O Si O Si O Si O O O Si Si O O Si O O O Si O Si O Si Si Si O O O Si Si O O O Si O O O O O O O Si O O O O O O O O O Hf Hf O O O O O O O O Hf O O O O O O O Hf O O O O O O Hf Hf O O O O Hf O Hf Hf O O O Hf Hf O O O O Hf O O O Hf O Hf O O O Hf Hf Hf O Hf O Hf O Hf Hf Hf Hf O O Hf O Dy O O O O P P O O O O O O P Dy Dy O O P O Dy O O", "tags": "100000110010011000101101101111001010101110010001001100001110001000001010212211122222122112221212211112211111122111121221112122222222221111221111111111111111111111111111", "positions_angstrom": [[8.424, 9.411, 9.719], [5.124, 1.172, 6.32], [5.323, 3.706, 8.658], [8.865, 1.651, 6.023], [7.66, 2.62, 6.542], [10.136, 1.412, 6.993], [7.711, 1.463, 12.499], [3.636, 0.484, 10.567], [8.237, 4.099, 6.29], [4.528, 6.225, 8.664], [2.088, 7.705, 12.737], [8.641, 9.618, 8.15], [7.549, 8.554, 5.298], [3.501, 0.917, 12.205], [2.922, 2.464, 12.029], [0.167, 6.698, 8.684], [8.772, 8.165, 7.448], [3.753, 8.69, 9.125], [2.88, 9.994, 9.534], [9.89, 0.076, 7.872], [9.955, 4.407, 10.185], [2.364, -0.205, 12.65], [0.75, 8.021, 7.888], [9.697, 7.539, 11.597], [1.561, 9.054, 11.99], [2.434, 0.303, 8.184], [7.29, 8.693, 10.631], [8.098, 7.679, 11.604], [2.293, 3.47, 10.948], [3.3, 4.361, 10.082], [5.025, 7.752, 8.709], [9.002, 6.321, 5.48], [6.226, 1.78, 10.357], [10.246, 2.674, 8.022], [9.192, 2.015, 12.165], [6.013, 2.256, 8.855], [10.422, 8.839, 12.21], [3.163, 4.462, 7.261], [10.294, 2.882, 9.617], [1.289, 4.29, 12.004], [6.566, 9.832, 11.46], [3.552, 1.296, 5.94], [1.809, 5.321, 6.958], [10.421, 1.404, 12.952], [9.44, 5.14, 6.508], [1.423, 5.681, 8.512], [2.34, 0.419, 6.574], [10.205, 4.679, 11.773], [8.935, 7.883, 5.84], [7.305, 10.165, 7.426], [1.67, 9.297, 10.384], [9.258, 3.647, 12.56], [4.047, 4.688, 8.653], [1.264, 8.144, 6.339], [5.156, 1.198, 7.958], [0.493, 4.634, 6.238], [6.222, 7.862, 9.779], [6.408, 0.914, 11.715], [9.375, 1.913, 10.525], [9.471, 5.82, 7.986], [0.996, 1.225, 6.168], [10.416, 8.448, 5.435], [10.066, 6.166, 12.458], [2.024, 6.709, 6.092], [6.22, 2.295, 5.83], [6.49, 9.203, 6.377], [7.465, 2.416, 8.146], [5.609, 8.139, 7.233], [10.261, 7.162, 10.142], [2.268, 9.375, 6.052], [1.357, 2.628, 9.953], [5.518, 10.246, 5.643], [4.286, 4.549, 24.211], [8.339, 1.754, 19.006], [6.771, 9.797, 22.443], [8.246, 2.798, 23.83], [1.459, 6.574, 19.544], [2.933, 5.26, 20.049], [10.053, 6.121, 18.34], [1.521, 2.794, 22.444], [4.289, 8.046, 24.208], [6.768, 2.799, 22.448], [9.493, 2.806, 22.243], [4.289, 1.048, 24.208], [1.241, 8.008, 18.001], [5.656, 4.549, 22.738], [4.246, 9.8, 22.251], [10.121, 2.884, 15.469], [0.094, 4.901, 20.502], [1.521, 6.294, 22.447], [1.846, 1.042, 24.258], [9.541, 1.05, 24.196], [9.778, 9.798, 17.869], [0.408, 4.545, 22.73], [8.56, 8.049, 19.927], [7.1, 8.049, 24.259], [1.846, 4.542, 24.26], [3.852, 2.528, 18.918], [-0.032, 2.838, 17.994], [0.0, 0.9, 20.523], [2.055, 2.186, 18.12], [0.411, 8.044, 22.727], [4.242, 6.3, 22.252], [7.896, 7.425, 16.923], [5.343, 4.316, 20.554], [7.03, 2.129, 15.84], [1.308, 6.936, 14.435], [1.52, 2.856, 19.91], [8.732, 6.096, 20.038], [0.411, 1.044, 22.726], [7.102, 1.047, 24.258], [3.284, 1.4, 14.09], [5.726, 8.008, 20.657], [0.51, 9.778, 19.456], [6.572, 2.721, 19.591], [1.846, 8.046, 24.258], [0.572, 8.499, 15.323], [6.77, 6.297, 22.448], [1.524, 9.795, 22.441], [9.966, 4.45, 16.684], [7.684, 9.759, 16.119], [2.273, 4.44, 17.035], [9.539, 4.55, 24.204], [9.865, 2.839, 20.019], [9.541, 8.046, 24.199], [8.247, 6.296, 23.831], [4.241, 2.803, 22.253], [9.494, 6.299, 22.242], [7.099, 4.547, 24.261], [2.992, 2.794, 23.837], [8.247, 9.796, 23.828], [5.658, 1.047, 22.736], [9.497, 9.798, 22.242], [2.993, 9.794, 23.834], [0.668, 8.034, 20.592], [6.384, 5.71, 17.094], [1.965, 0.273, 18.593], [3.322, 3.421, 20.529], [2.993, 6.294, 23.837], [5.659, 8.048, 22.736], [4.815, 6.379, 19.937], [6.047, 1.137, 20.637], [8.144, 4.001, 20.133], [10.045, 7.897, 16.934], [6.14, 9.004, 18.022], [3.719, 8.275, 17.405], [4.534, 4.926, 15.753], [5.936, 3.604, 17.624], [8.096, 4.672, 16.699], [5.732, 7.857, 15.922], [3.053, 5.137, 15.884], [3.454, 1.033, 15.545], [3.223, 7.667, 19.491], [4.507, 2.082, 16.143], [2.762, 6.727, 15.909], [5.081, 0.998, 12.598], [2.213, 4.805, 14.584], [10.384, 6.119, 15.62], [5.927, 2.24, 16.848], [8.809, 1.219, 16.894], [7.025, 9.591, 20.018], [3.763, -0.351, 15.989], [4.654, 6.363, 17.938], [6.849, 8.62, 16.692], [6.872, 5.968, 19.013], [1.261, 2.622, 14.074], [2.096, 1.594, 16.086], [6.076, 1.238, 17.971]]}, "notes_on_the_results": {"known_limit": "Where our DFT code holds a lanthanide's 4f shell in the core, it uses pslibrary's PAW files with an added f projector. That projector was set by agreement with VASP, so a repeat in VASP isn't wholly independent. "}, "run_times": ["melt and quench of 2 cells with the learned potential PET-MAD, 64 runs (168 atoms): 2,572 to 6,268 s each on 4 vCPUs (AMD EPYC, Intel Xeon).", "r²SCAN relaxation in our DFT code, 128 runs (168 atoms): 143 to 1,090 s each on 16 vCPUs (AMD EPYC, Intel Xeon).", "HSE06 single point in our DFT code, 4 runs (168 atoms): 658 to 1,428 s each on 16 vCPUs (AMD EPYC, Intel Xeon)."]}